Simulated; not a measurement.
{"formula": "Na2AgCdCl5", "space_group": "Cmc2_1", "property": "effective masses", "method": {"name": "r²SCAN+rVV10 without spin–orbit coupling or phonons, as the bare bands' conductivity masses, averaged over each edge's carriers at 300 K", "program": "The DFT code and BoltzTraP2 26.3.1", "known_error": "We have no test on bands as narrow as its holes', whose masses depend strongly on the functional, and whose real carriers often hop as small polarons, while in our tests the electrons' masses of 12 semiconductors were 8% off HSE06's."}, "notes": ["A carrier's mass is the harmonic mean over directions.", "The distance to the next band is the least at one k-point, among the states within 0.1 eV of the edge.", "Coordinates of k are in the reciprocal axes of the conventional cell.", "The remaining notes are on the crystal's structure and ground state.", "r²SCAN+rVV10 puts Cu's and Ag's filled d levels too high, so such a compound's gap is typically 1 to 2 eV too narrow, and can close."], "caution": "Some of these results are doubtful; see the notes after them.", "structure": {"cell": {"a": 3.855, "b": 16.224, "c": 13.62}, "sites": [["Na", "4a", 0, 0.0707, 0], ["Na", "4a", 0, 0.139, 0.3886], ["Ag", "4a", 0, 0.4448, 0.2242], ["Cd", "4a", 0, 0.244, 0.6253], ["Cl", "4a", 0, 0.0871, 0.5971], ["Cl", "4a", 0, 0.248, 0.984], ["Cl", "4a", 0, 0.2735, 0.2569], ["Cl", "4a", 0, 0.3981, 0.6386], ["Cl", "4a", 0, 0.488, 0.889]], "relaxed_in": "r²SCAN+rVV10", "starting_structure": "a calculated one from the Alexandria database"}, "values": {"electron_mass_mₑ": 0.4, "electron_masses_by_direction_mₑ": {"along c": 0.39, "along a": 0.4, "along b": 0.42}, "electron_density_of_states_mass_mₑ": 0.39, "effective_density_of_conduction_states_at_300_K_per_cm3": 6.2e+18, "conduction_bottom_at": "Γ", "distance_to_the_next_conduction_band_eV": 0.8, "hole_mass_mₑ": 6.7, "hole_masses_by_direction_mₑ": {"along c": 3.3, "along a": 13, "along b": 14}, "hole_density_of_states_mass_mₑ": 9.4, "effective_density_of_valence_states_at_300_K_per_cm3": 7.2e+20, "valence_top_at": "near k = (0.33, 1, 0)", "distance_to_the_next_valence_band_eV": 0.0}, "ground_state": {"method": "r²SCAN+rVV10", "program": "dft", "energy_above_hull_meV_per_atom": 42, "magnetic_order": "none"}, "notes_on_the_results": {"notes": ["A check of the slopes at some points suggests that the interpolation makes the holes about 9% too heavy."]}, "run_times": {"this_property": ["r²SCAN+rVV10 single point with band energies, 5 runs (18 atoms, 24 k-points): from 8 s (bands at 48 k-points) to 63 s (bands at 204 k-points) on 16 vCPUs, summing to 3.1 min.", "r²SCAN+rVV10 single point with band energies (18 atoms, 24 k-points, bands at 1 k-point): 51 s on 4 vCPUs (Intel Xeon).", "BoltzTraP2, band interpolation and Boltzmann transport (18 atoms, 6 bands, 306 irreducible k-points): 3 s on 4 vCPUs (AMD EPYC).", "Together these used 53 vCPU-minutes."]}}